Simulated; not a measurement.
{"material": "amorphous Al₇₆Zr₂₄ oxynitride with 40% N", "family": "silicate glasses and oxynitrides", "design": {"base": "Al", "second": "Zr", "second_percent": 24, "third": null, "third_percent": 0, "fourth": null, "fourth_percent": 0, "nitrogen": 40}, "nominal_atomic_percent": {"Al": 32.34, "N": 22.98, "O": 34.47, "Zr": 10.21}, "method": "One cell of this glass, which learned potentials quenched from the melt and DFT then relaxed. One cell's values scatter about the glass's. Springs kept the hot anions from pairing. So fast a quench leaves more disorder than a real glass has, and the composition may really crystallise or unmix. VASP then calculated the cells in r²SCAN+rVV10 at one k-point, without spin. A cell counts as relaxed if no force is over 0.15 eV/Å. A learned potential proposes how the ions follow a strain or a field, and directions in which it slides are pinned. That can leave one cell's modulus a fifth too high. The moduli are Voigt's averages, an upper bound. Neighbours are counted within 1.32 times the cation's usual distance to its three nearest anions, and their means are over the cations. The mean bond length averages each kind of bond's median. The formation energy is from the elements' crystals and molecules, whose runs had their own cutoff and k-meshes, with no correction. The electrons' responses are plain r²SCAN's. The spectrum is of independent electrons on a finer mesh, with the empty bands raised by HSE06's shift. Tauc's line is fitted where α is 30,000 to 200,000 per cm, and no gap is given where it ends well below the cells' lowest transitions. The index is at 633 nm, from ε∞ in a finite field, with that spectrum's dispersion.", "check_against_measurements": {"summary": "Against measurements on dense films and bulk glasses of oxides and oxynitrides, this method's mean error, and its root-mean-square error in a change, were: density 1% low and 5% (45 cases); Young's modulus 18% low and 21% (29 cases); index 1% high and 3% (34 cases); dielectric constant κ 3% low and 37% (76 cases); Tauc gap 13% low and 23% (31 cases, and 1 with no value). Over amorphous materials of all sorts, they were 1% high and 2% for 50 bond lengths, and 1% high and 13% for 53 coordination numbers. No formation energy or thermal conductivity was compared.", "properties": {"density": {"bar": "met", "least_change_taken_as_resolved": "12%"}, "Young's modulus": {"bar": "missed, with an error in a change of 21% (23% among films), against a bar of 11% and 64% for predicting no change", "least_change_taken_as_resolved": "26%"}, "refractive index": {"bar": "missed, with an error in a change of 4.1% among films, against a bar of 3.5% and 19% for predicting no change", "least_change_taken_as_resolved": "7%"}, "dielectric constant κ": {"bar": "missed, with an error in a change of 37% (45% among films), against a bar of 15% and 90% for predicting no change", "least_change_taken_as_resolved": "45%"}, "Tauc gap": {"bar": "missed, with an error in a change of 23%, against a bar of 9% and 39% for predicting no change", "least_change_taken_as_resolved": "26%"}, "mean bond length": {"bar": "missed, with an error in a change of 2.7% among films, against a bar of 2% and 22% for predicting no change", "least_change_taken_as_resolved": "4%"}, "mean coordination number": {"bar": "missed, with an error in a change of 13% (15% among films), against a bar of 10% and 69% for predicting no change", "least_change_taken_as_resolved": "17%"}}}, "atoms_in_the_cell": {"Al": 33, "N": 23, "O": 35, "Zr": 10}, "density_g_per_cm3": 3.787, "youngs_modulus_gpa": 171.852, "mean_coordination": 4.512, "mean_bond_length_angstrom": 1.926, "formation_energy_ev_per_atom": -2.517, "bulk_modulus_gpa": 136.263, "shear_modulus_gpa": 66.619, "failures": [], "structure_from_the_learned_potential": {"cubic_cell_side_angstrom": 10.562, "positions_angstrom": {"Al": [[9.316, 8.412, 0.889], [7.06, 1.706, 6.741], [1.664, 8.212, 1.572], [2.392, 0.101, 0.023], [3.455, 5.874, 0.181], [7.736, 2.632, 0.583], [1.928, 6.081, 5.584], [10.214, 1.778, 7.267], [7.379, 9.069, 5.669], [5.466, 3.901, 5.479], [1.84, 3.28, 5.706], [3.38, 6.665, 2.995], [7.114, 10.063, 0.859], [6.377, 6.907, 4.471], [7.976, 6.378, 9.051], [3.311, 3.858, 3.373], [9.404, 6.012, 4.317], [8.404, 10.183, 8.558], [4.281, 1.432, 5.976], [8.462, 3.911, 7.111], [8.632, 8.777, 3.399], [0.037, 3.411, 9.722], [9.954, 0.649, 10.35], [9.418, 3.015, 4.758], [1.044, 5.045, 1.758], [2.409, 1.675, 8.173], [4.403, 8.559, 10.124], [9.033, 5.191, 1.085], [2.934, 3.036, 0.288], [6.376, 4.323, 2.672], [1.511, 0.439, 5.224], [2.582, 4.598, 8.241], [0.855, 8.421, 4.068]], "N": [[8.781, 2.048, 6.183], [0.066, 4.971, 0.135], [8.287, 7.549, 4.819], [7.397, 4.357, 1.166], [2.292, 6.379, 1.498], [1.386, 1.682, 6.595], [4.224, 1.644, 7.827], [3.717, 2.993, 5.035], [0.741, 9.432, 5.703], [2.039, 3.409, 1.948], [6.533, 3.46, 6.938], [1.883, 3.07, 9.292], [6.251, 6.562, 8.588], [1.655, 4.74, 6.727], [7.465, 8.621, 1.965], [0.352, 6.839, 5.003], [8.668, 9.848, 10.365], [5.723, 8.362, 5.616], [6.997, 1.193, 1.483], [8.505, 6.808, 0.245], [2.53, 8.369, 3.302], [9.589, 2.343, 0.342], [10.274, 8.571, 2.578]], "O": [[6.453, 2.658, 9.814], [1.28, 0.672, 3.532], [4.647, 4.679, 2.539], [3.024, 7.441, 6.145], [3.28, 10.49, 5.594], [7.125, 5.904, 3.163], [9.958, 3.344, 8.068], [0.604, 3.159, 4.377], [2.391, 6.051, 9.305], [2.69, 5.427, 4.085], [5.569, 5.667, 5.433], [9.986, 5.318, 2.673], [8.377, 9.186, 7.115], [7.99, 4.659, 8.704], [4.244, 4.995, 7.677], [7.971, 10.146, 4.354], [6.42, 3.196, 4.02], [7.007, 0.621, 8.177], [0.462, 8.194, 0.16], [5.957, 0.974, 5.581], [5.683, 9.743, 10.341], [5.215, 0.005, 3.229], [0.981, 8.003, 7.951], [4.037, 8.476, 8.401], [2.959, 9.083, 0.498], [9.038, 2.17, 3.261], [8.935, 4.634, 5.407], [0.885, 0.516, 0.776], [3.632, 1.374, 0.198], [4.795, 7.04, 0.366], [5.042, 7.369, 3.189], [2.173, 0.007, 8.828], [9.936, 0.566, 8.525], [9.425, 6.777, 8.137], [4.127, 4.287, 10.356]], "Zr": [[6.914, 1.184, 3.504], [4.331, 9.187, 4.178], [6.64, 6.875, 1.38], [4.949, 6.96, 7.106], [2.41, 9.111, 7.261], [5.886, 4.383, 8.751], [10.03, 7.979, 6.515], [5.34, 1.1, 9.424], [0.383, 1.985, 2.435], [0.427, 6.665, 9.494]]}}, "structure_relaxed_by_dft": {"cubic_cell_side_angstrom": 10.559, "positions_angstrom": {"Al": [[9.3, 8.409, 0.894], [7.063, 1.706, 6.74], [1.657, 8.209, 1.578], [2.384, 0.1, 0.032], [3.457, 5.868, 0.18], [7.724, 2.632, 0.579], [1.93, 6.088, 5.579], [10.21, 1.777, 7.262], [7.381, 9.055, 5.662], [5.469, 3.903, 5.48], [1.841, 3.287, 5.706], [3.382, 6.66, 2.991], [7.1, 10.059, 0.864], [6.369, 6.91, 4.468], [7.981, 6.368, 9.044], [3.306, 3.859, 3.372], [9.393, 6.011, 4.314], [8.396, 10.173, 8.552], [4.278, 1.427, 5.973], [8.459, 3.904, 7.117], [8.634, 8.774, 3.396], [0.042, 3.409, 9.715], [9.94, 0.645, 10.347], [9.418, 3.023, 4.752], [1.037, 5.045, 1.755], [2.411, 1.674, 8.178], [4.394, 8.553, 10.122], [9.029, 5.185, 1.068], [2.943, 3.031, 0.292], [6.376, 4.329, 2.668], [1.512, 0.44, 5.216], [2.583, 4.602, 8.241], [0.857, 8.429, 4.069]], "N": [[8.778, 2.05, 6.173], [0.069, 4.966, 0.131], [8.282, 7.545, 4.813], [7.387, 4.361, 1.157], [2.291, 6.377, 1.496], [1.39, 1.683, 6.594], [4.221, 1.631, 7.824], [3.714, 2.99, 5.034], [0.742, 9.432, 5.701], [2.037, 3.41, 1.947], [6.537, 3.463, 6.94], [1.889, 3.074, 9.293], [6.253, 6.554, 8.577], [1.656, 4.748, 6.727], [7.472, 8.614, 1.961], [0.349, 6.837, 4.996], [8.655, 9.844, 10.362], [5.716, 8.359, 5.614], [6.995, 1.194, 1.488], [8.503, 6.805, 0.236], [2.531, 8.356, 3.302], [9.581, 2.345, 0.339], [10.274, 8.582, 2.58]], "O": [[6.444, 2.652, 9.812], [1.305, 0.675, 3.523], [4.647, 4.674, 2.542], [3.017, 7.443, 6.146], [3.278, 10.491, 5.591], [7.121, 5.908, 3.162], [9.961, 3.339, 8.064], [0.608, 3.165, 4.376], [2.397, 6.053, 9.303], [2.697, 5.428, 4.088], [5.567, 5.666, 5.431], [9.971, 5.321, 2.665], [8.37, 9.169, 7.114], [7.992, 4.646, 8.716], [4.249, 4.993, 7.678], [7.973, 10.139, 4.353], [6.424, 3.202, 4.016], [7.004, 0.622, 8.17], [0.451, 8.183, 0.175], [5.954, 0.99, 5.578], [5.676, 9.731, 10.335], [5.223, 10.554, 3.225], [0.985, 8.015, 7.956], [4.033, 8.474, 8.401], [2.955, 9.078, 0.501], [9.037, 2.165, 3.264], [8.926, 4.634, 5.402], [0.874, 0.521, 0.774], [3.628, 1.37, 0.196], [4.796, 7.035, 0.362], [5.039, 7.367, 3.187], [2.168, 0.012, 8.834], [9.925, 0.568, 8.521], [9.432, 6.752, 8.127], [4.134, 4.282, 10.354]], "Zr": [[6.92, 1.19, 3.511], [4.316, 9.181, 4.175], [6.641, 6.87, 1.379], [4.942, 6.954, 7.105], [2.41, 9.123, 7.256], [5.887, 4.38, 8.754], [10.032, 7.969, 6.516], [5.336, 1.087, 9.421], [0.385, 1.986, 2.43], [0.428, 6.668, 9.49]]}}, "run_times": ["melt and quench on the learned potential PET-MAD-S 1.6 (with VASP's single points, to correct its pressure), 6 runs (99 to 101 atoms): 5,916 to 6,649 s each on 4 vCPUs (AMD EPYC).", "r²SCAN+rVV10 relaxation in VASP, 6 runs (99 to 101 atoms): 161 to 403 s each on 16 vCPUs (AMD EPYC, Intel Xeon).", "r²SCAN response to a field in VASP, 4 runs (99 to 101 atoms): 703 to 1,583 s each on 16 vCPUs (AMD EPYC, Intel Xeon).", "r²SCAN+rVV10 force constants in VASP, 4 runs (99 to 101 atoms): 479 to 611 s each on 16 vCPUs (AMD EPYC).", "r²SCAN+rVV10 elastic constants in VASP, 6 runs (99 to 101 atoms): 458 to 905 s each on 16 vCPUs (AMD EPYC, Intel Xeon).", "HSE06 levels in VASP, 4 runs (99 to 101 atoms): 125 to 179 s each on 16 vCPUs (AMD EPYC, Intel Xeon).", "r²SCAN optical spectrum in VASP, 4 runs (99 to 101 atoms): 424 to 707 s each on 16 vCPUs (AMD EPYC, Intel Xeon)."]}